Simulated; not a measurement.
{"formula": "Y5Bi3", "space_group": "P6_3/mcm", "property": "Bader charges", "method": {"name": "r²SCAN+rVV10, with Bader's analysis of the density", "program": "our DFT code", "known_error": "In our tests on over 100 crystals, our DFT code's and VASP's mean charges of an element differed by 0.01 e in the median, and by about 0.3 e at most, in perchlorates, where our DFT code's match a calculation with all the electrons."}, "notes": ["A Bader charge is not an oxidation state: in a salt it's usually smaller, and in an alloy it also counts how the atoms share the space.", "Our own script averages the atoms' charges, and gives any maximum of the density on a bond between two like atoms of a non-metal or metalloid to those atoms.", "Electrons between the atoms, as in an electride, count as an atom's unless the density has a maximum there.", "The values leave out spin–orbit coupling."], "caution": "The crystal's structure or ground state is in some doubt; see the notes after the results.", "structure": {"cell": {"a": 9.131, "c": 6.374}, "sites": [["Y", "4d", "1/3", "2/3", 0], ["Y", "6g", 0.2457, 0, 0.25], ["Bi", "6g", 0.6123, 0, 0.25]], "relaxed_in": "r²SCAN+rVV10", "starting_structure": "a calculated one from the Open Quantum Materials Database"}, "values": {"mean_charges_e": {"Y": 1.23, "Bi": -2.04}, "mean_basin_volumes_Å3": {"Y": 20.9, "Bi": 41.9}}, "ground_state": {"method": "r²SCAN+rVV10", "program": "our DFT code", "energy_above_hull_meV_per_atom": 0, "magnetic_order": "ferromagnetic", "kind_of_order_is_decided_in_this_method": false}, "notes_on_the_results": {"notes": ["The remaining notes are on the crystal's structure and ground state.", "The magnetic order is undecided, since the lowest states are too close to rank with confidence. DFT often gives a metal weak moments that the real one lacks, so this one's may not be real."]}, "run_times": {"this_property": ["Our DFT code, r²SCAN+rVV10 single point with Bader charges (16 atoms, 288 k-points, spin-polarised): 97 s on 16 vCPUs (Intel Xeon)."]}}